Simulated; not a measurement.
{"formula": "Zn2Cr3O8", "space_group": "P6_3mc", "property": "lattice thermal conductivity", "of": {"temperature_K": 600}, "method": {"name": "the phonons' Boltzmann equation with three-phonon, four-phonon and isotope scattering but none by spins, and wave-like tunnelling between branches, on forces from r²SCAN+U", "program": "The DFT code, phono3py 4.13 and FourPhonon 1.3, with our own scripts for the force constants", "known_error": "In our test of r²SCAN near 300 K on 7 crystals with such strongly damped phonons, it was typically a factor of 1.4 from the measured value, and mostly too low. None of those was a metal or a magnet, or held hydrogen."}, "notes": ["The crystal is taken as perfectly ordered, and any mixing of its elements on one kind of site, as in a solid solution, would usually lower the conductivity, and greatly if their masses differ widely.", "The conductivity is a mean over directions, for the perfect lattice as it is at 0 K, whether or not that survives to this temperature.", "The force constants were fitted to the forces in 54 randomly displaced supercells, with Born charges found by perturbation theory with PBEsol+U, on the crystal as relaxed in that, with a U of 2.8 eV on Cr.", "The forces are those of the ferromagnetic state that was calculated, at 0 K. Heat that the spins carry is left out, and so is their scattering of phonons. That scattering would lower the lattice's part, above all where the spins are disordered. In our test at 300 K, MnF₂, MnO and MnTe, and NiO and Fe₂O₃ with a U, came out at 0.7 to 1.4 times their measured conductivities, but Cr₂O₃ at 3.4 times.", "The strongest bonds set the cubic forces' share, which says little of a loosely held atom.", "The carriers' medians are weighted by the heat that each mode carries, and that of the free path needn't be the product of the other two. These medians follow whichever modes still carry the heat, so more scattering can raise them.", "Branches are counted from the lowest at each wavevector.", "The phonons' mesh has 245 wavevectors, and a listed mode's share of the heat is that of all its equivalent wavevectors together. The modes nearest Γ also stand for the longer waves that the mesh misses, so their shares, and those of the lowest frequencies, depend on the mesh.", "Tunnelling between branches is in the conductivity, and is left out of the shares of the heat and of the medians.", "An element's sites are numbered in the order in which the structure lists them.", "The heat capacity and the diffusivity too are the vibrations' alone.", "Wavevectors q are in the reciprocal axes of the conventional cell.", "The remaining notes are on the crystal's structure and ground state.", "r²SCAN+U can choose the wrong magnetic order, or give one to a crystal that really has none."], "caution": "Some of these results are doubtful; see the notes after them.", "values": {"conductivity_W_per_m_K": 3.9, "conductivity_by_axis_W_per_m_K": {"a": 4.6, "b": 4.6, "c": 2.7}, "isotopically_pure_conductivity_W_per_m_K": 4.0, "conductivity_in_100_nm_grains_W_per_m_K": 3.2, "conductivity_by_axis_within_one_100_nm_grain_W_per_m_K": {"a": 3.8, "b": 3.8, "c": 2.0}, "frequency_below_which_heat_is_carried_in_100_nm_grains_cm-1": {"50%": 82, "90%": 261}, "percent_of_heat_by_the_lowest_three_branches_in_100_nm_grains": 60, "lattice_thermal_diffusivity_mm2_per_s": 1.1, "isochoric_heat_capacity_MJ_per_m3_K": 3.67, "heat_carriers": {"median_free_path_nm": 19, "median_speed_km_per_s": 3.7, "median_lifetime_ps": 4.3, "percent_of_heat_capacity_that_carries_half_the_heat": 0.52}, "frequency_below_which_heat_is_carried_cm-1": {"50%": 75, "90%": 228}, "percent_of_heat_by_frequency_cm-1": {"0 to 50": 27, "50 to 100": 48, "100 to 150": 10, "150 to 200": 3, "200 to 250": 3, "250 to 300": 3, "300 to 350": 2, "over 350": 4}, "percent_of_heat_by_branch": {"1": 23, "2": 26, "3": 17, "4": 11, "5": 5, "6": 1, "7 to 78": 16}, "modes_that_carry_the_most_heat": [{"branch": 3, "at": "q = (1/7, 0, 0)", "equivalent_wavevectors": 6, "frequency_cm-1": 75, "speed_km_per_s": 7.3, "lifetime_ps": 8.1, "percent_of_heat": 9.9}, {"branch": 1, "at": "q = (1/7, 0, 1/5)", "equivalent_wavevectors": 12, "frequency_cm-1": 43, "speed_km_per_s": 3.8, "lifetime_ps": 14, "percent_of_heat": 7.7}, {"branch": 4, "at": "q = (1/7, 0, 1/5)", "equivalent_wavevectors": 12, "frequency_cm-1": 82, "speed_km_per_s": 6.8, "lifetime_ps": 4.3, "percent_of_heat": 7.3}, {"branch": 2, "at": "q = (1/7, 0, 0)", "equivalent_wavevectors": 6, "frequency_cm-1": 40, "speed_km_per_s": 4.0, "lifetime_ps": 17, "percent_of_heat": 6.4}, {"branch": 2, "at": "q = (1/7, 0, 1/5)", "equivalent_wavevectors": 12, "frequency_cm-1": 44, "speed_km_per_s": 3.8, "lifetime_ps": 8.4, "percent_of_heat": 4.5}, {"branch": 3, "at": "q = (0, 0, 1/5)", "equivalent_wavevectors": 2, "frequency_cm-1": 46, "speed_km_per_s": 6.3, "lifetime_ps": 18, "percent_of_heat": 4.2}, {"branch": 2, "at": "q = (1/7, 0, 2/5)", "equivalent_wavevectors": 12, "frequency_cm-1": 64, "speed_km_per_s": 3.6, "lifetime_ps": 9.2, "percent_of_heat": 3.4}, {"branch": 2, "at": "q = (1/7, 1/7, 1/5)", "equivalent_wavevectors": 12, "frequency_cm-1": 72, "speed_km_per_s": 3.8, "lifetime_ps": 5.7, "percent_of_heat": 2.5}], "heat_capacity_weighted_anharmonic_linewidth_percent_of_frequency": 4.0, "cubic_forces_at_classical_thermal_displacements_percent_of_harmonic": 21, "four_phonon_percent_of_heat_carrying_phonons_scattering": 11, "tunnelling_percent_of_conductivity": 19}, "structure": {"cell": {"a": 5.782, "c": 9.327}, "sites": [["Zn", "2b", "1/3", "2/3", 0], ["Zn", "2b", "1/3", "2/3", 0.3973], ["Cr", "6c", 0.1626, 0.8374, 0.6811], ["O", "2a", 0, 0, 0.0719], ["O", "2b", "1/3", "2/3", 0.7913], ["O", "6c", 0.1623, 0.8377, 0.2759], ["O", "6c", 0.4813, 0.5187, 0.5617]], "relaxed_in": "r²SCAN+U (U = 1 eV on Cr)", "starting_structure": "a calculated one from the Materials Project"}, "ground_state": {"method": "r²SCAN+U", "program": "dft", "energy_above_hull_meV_per_atom": 71, "magnetic_order": "ferromagnetic"}, "notes_on_the_results": {"notes": ["The conductivity would be 10% higher without four-phonon scattering, and unchanged in the relaxation-time approximation.", "Our own correction for the longest sound waves, which phono3py's mesh samples poorly, gives 14% of the conductivity.", "The grains' walls are taken to scatter every phonon. The conductivity in grains includes 0.74 W/(m K) of tunnelling, which was calculated again with the walls' scattering added to the modes' widths. The values by axis within one grain include tunnelling.", "Tunnelling isn't calculated again for the mean values without four-phonon scattering and with one isotope of each element, but is held at 0.74 W/(m K).", "By the fitted force constants, the lowest optical mode at Γ is 76 cm⁻¹, moving the atoms mostly perpendicular to c, with 51% of its kinetic energy on Cr, 31% on O (12% on O3) and 18% on Zn (13% on Zn1); and the lowest mode of the waves that double the cell, at A, is 47 cm⁻¹, moving the atoms mostly perpendicular to c, with 41% of its kinetic energy on Cr, 30% on Zn (15% on Zn1 and 15% on Zn2) and 30% on O (12% on O3 and 11% on O4). A mode can be low because its atoms are heavy, so these shares needn't show which atom is held most loosely.", "At 600 K its phonons are strongly damped. Heat then also shifts their frequencies, which is left out, and can change the value by a third or more.", "A separate calculation of its harmonic spectrum, by frozen waves, found no imaginary mode at its own wavevectors.", "The remaining notes are on the crystal's structure and ground state.", "In our tests on oxides of tetravalent or pentavalent Cr, so narrow a gap in r²SCAN with a U was typically a quarter of HSE06's. So it may be several times too narrow, though the only one that we could set against measurement was too wide."]}, "run_times": {"this_property": ["Drawing of randomly displaced supercells: 3 s on 4 vCPUs (AMD EPYC).", "r²SCAN+U single point, 58 runs (spin-polarised): from 78 s (78 atoms, 3×3×3 k-mesh) to 21 min (130 atoms, 30 k-points) on 16 vCPUs, summing to 5.5 h.", "PBEsol+U single point, 7 runs (26 atoms, spin-polarised): from 12 s (48 k-points) to 38 s (196 k-points) on 4 vCPUs (AMD EPYC), summing to 2.8 min.", "PBEsol+U search for the lowest filling of the orbitals (26 atoms, 18 k-points, spin-polarised, light settings): 67 s on 4 vCPUs (AMD EPYC).", "PBEsol+U relaxation (26 atoms, 100 k-points, spin-polarised, 5 steps): 18 s on 16 vCPUs (AMD EPYC).", "PBEsol+U single point with band energies, 2 runs (26 atoms, 196 k-points, spin-polarised): 16 s (bands at 23 k-points) and 33 s (bands at 62 k-points) on 16 vCPUs (AMD EPYC).", "PBEsol+U DFPT permittivity and Born charges with their ground state (26 atoms, 196 k-points, further k-points of its own for the field's response, spin-polarised): 1.8 min on 16 vCPUs (AMD EPYC).", "phono3py and FourPhonon, phonon Boltzmann transport with three-phonon scattering and randomly sampled four-phonon processes, after a fit of force constants to given forces (26 atoms, 245 three-phonon q-points): 5.5 min on 16 vCPUs (Intel Xeon).", "Together these used 90 vCPU-hours."]}}